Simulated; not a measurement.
{"formula": "Lu2Fe3Si5", "space_group": "P4/mnc", "property": "Bader charges", "method": {"name": "r²SCAN, with Bader's analysis of the density", "program": "our DFT code", "known_error": "In our tests on over 100 crystals, our DFT code's and VASP's mean charges of an element differed by 0.01 e in the median, and by about 0.3 e at most, in perchlorates, where our DFT code's match a calculation with all the electrons."}, "notes": ["Sites are numbered by element in the order of the structure's list, and are given only where an element's atoms differ by 0.05 e or more.", "A Bader charge is not an oxidation state: in a salt it's usually smaller, and in an alloy it also counts how the atoms share the space.", "Our own script averages the atoms' charges, and gives any maximum of the density on a bond between two like atoms of a non-metal or metalloid to those atoms.", "Electrons between the atoms, as in an electride, count as an atom's unless the density has a maximum there.", "The remaining notes are on the crystal's structure and ground state.", "r²SCAN can give a metal moments that are too large, or that the real one lacks, and can choose the wrong order."], "structure": {"cell": {"a": 10.203, "c": 5.36}, "sites": [["Lu", "8h", 0.0689, 0.2371, 0], ["Fe", "4d", 0, 0.5, 0.25], ["Fe", "8h", 0.3558, 0.6235, 0], ["Si", "4e", 0, 0, 0.2614], ["Si", "8g", 0.178, 0.678, 0.25], ["Si", "8h", 0.1802, 0.477, 0]], "relaxed_in": "r²SCAN", "starting_structure": "a calculated one from the Materials Project"}, "values": {"mean_charges_e": {"Lu": 1.58, "Fe": -0.47, "Si": -0.35}, "charges_of_unlike_sites_e": {"Si1": -0.51, "Si2": -0.39, "Si3": -0.23}, "mean_basin_volumes_Å3": {"Lu": 13.4, "Fe": 12.6, "Si": 15.0}}, "ground_state": {"method": "r²SCAN", "program": "our DFT code", "energy_above_hull_meV_per_atom": 0, "magnetic_order": "antiferromagnetic"}, "run_times": {"this_property": ["Our DFT code, r²SCAN single point with Bader charges (40 atoms, 160 k-points, spin-polarised): 2.9 min on 16 vCPUs (AMD EPYC)."]}}